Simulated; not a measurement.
{"material": "amorphous Zn₅₄Sn₄₆ oxide", "nominal_atomic_percent": {"O": 59.35, "Sn": 18.7, "Zn": 21.95}, "how_its_cells_were_made": "The learned potential PET-MAD-S 1.6 cooled 6 melts of about 100 atoms (starting temperature 3200 to 3800 K) at 70 to 84 K/ps, with its pressure corrected to DFT's, to 45% of their starting temperature, and then to 300 K in a few ps. VASP, in r²SCAN+rVV10 without spin, then relaxed each glass's atoms and volume at 0 K. Springs kept the hot anions from pairing. So fast a quench leaves more disorder than a real glass has, and the composition may really crystallise or unmix.", "cell": "Number 3 of 6. One cell's values scatter about the glass's.", "atoms_in_the_cell": {"O": 58, "Sn": 18, "Zn": 22}, "structure": {"method": "A learned potential's quench, last relaxed in r²SCAN+rVV10 by our DFT code.", "cubic_cell_side_angstrom": 10.683, "positions_angstrom": {"O": [[5.99, 6.77, 2.05], [3.99, 7.63, 7.63], [1.66, 5.48, 7.88], [7.08, 2.9, 5.76], [9.19, 7.05, 4.19], [6.62, 3.77, 2.72], [2.69, 8.94, 2.1], [0.28, 0.42, 10.34], [6.74, 5.12, 7.35], [0.71, 6.09, 2.08], [1.63, 3.32, 3.35], [10.42, 8.69, 1.69], [5.91, 10.62, 9.12], [8.71, 5.52, 1.64], [4.19, 2.53, 6.66], [1.46, 0.54, 1.96], [9.82, 3.49, 7.54], [1.64, 3.16, 6.14], [4.03, 1.32, 3.34], [8.27, 10.41, 10.58], [8.63, 0.8, 8.12], [9.41, 4.18, 4.62], [10.2, 5.66, 9.91], [6.62, 7.94, 6.06], [8.16, 7.83, 0.31], [1.44, 2.75, 8.83], [9.12, 2.72, 2.22], [0.74, 8.78, 4.27], [2.69, 9.66, 9.98], [8.35, 8.81, 8.22], [6.34, 7.15, 9.11], [5.5, 9.34, 0.94], [4.96, 9.26, 3.98], [10.07, 1.34, 4.18], [9.39, 9.52, 5.62], [0.87, 3.17, 0.78], [6.25, 2.48, 8.51], [7.66, 9.02, 3.24], [2.1, 0.6, 4.96], [3.27, 7.77, 5.06], [3.95, 5.13, 6.64], [0.98, 6.09, 5.23], [3.99, 4.48, 9.18], [9.46, 6.52, 7.08], [7.19, 1.19, 3.4], [0.5, 10.68, 7.55], [3.79, 1.65, 10.11], [6.36, 2.06, 0.65], [6.01, 5.79, 4.5], [3.96, 4.05, 1.42], [1.14, 8.06, 7.2], [3.77, 10.27, 7.11], [8.68, 2.95, 10.1], [4.32, 3.83, 4.31], [3.48, 6.45, 2.68], [0.14, 8.38, 9.86], [6.42, 4.66, 10.65], [6.19, 10.58, 6.16]], "Sn": [[8.37, 2.56, 4.17], [2.89, 2.41, 4.66], [5.02, 5.1, 2.83], [7.87, 3.78, 1.08], [9.94, 6.93, 0.73], [2.75, 3.77, 7.74], [7.59, 6.97, 7.52], [7.47, 1.35, 9.73], [10.4, 7.71, 5.69], [4.72, 8.78, 6.04], [2.53, 6.67, 6.5], [0.33, 2.1, 2.46], [4.91, 3.29, 10.47], [9.84, 10.04, 9.06], [1.24, 9.61, 0.69], [5.16, 0.99, 7.52], [5.61, 4.31, 5.8], [4.55, 8.18, 2.31]], "Zn": [[9.6, 9.02, 3.44], [9.9, 5.45, 3.3], [10.5, 3.75, 9.66], [0.35, 10.65, 5.36], [6.82, 6.49, 0.32], [2.79, 10.47, 3.36], [5.61, 1.99, 2.62], [6.89, 8.97, 9.64], [7.94, 3.46, 7.53], [7.99, 10.14, 6.73], [7.58, 9.4, 1.41], [7.26, 7.22, 4.1], [0.28, 6.76, 8.55], [4.38, 10.46, 10.46], [0.04, 4.45, 6.04], [1.85, 1.74, 10.44], [0.24, 1.9, 7.48], [4.85, 6.06, 8.45], [2.17, 9.63, 8.06], [1.99, 4.55, 1.76], [1.79, 7.33, 3.38], [6.55, 10.33, 4.17]]}}, "density": {"method": "The volume that VASP's r²SCAN+rVV10 gave after the learned potential's quench.", "known_error": "It was 4% from the measured density (root mean square) in 45 oxide glasses and dense films.", "g_per_cm3": 6.13}, "thermal_conductivity": {"method": "Calculated by the harmonic theory of Allen and Feldman, in r²SCAN+rVV10 without spin, by our plane-wave PAW DFT code. That relaxed the cell's atoms again at its volume, to 0.003 eV/Å, and found its force constants by perturbation theory, at 500 eV and Γ. They were interpolated to 4×4×4 wavevectors, with the long-ranged forces of the Born charges. A mode's diffusivity sums its couplings to the others by the heat flux, and we gave that sum's delta function a Gaussian's standard deviation of 1 meV, which is four spacings of the lower half of the modes. The modes have Bose–Einstein statistics, and the structure is frozen at every temperature. Anharmonicity, the long free paths of sound waves, any electrons' heat and a film's interfaces are left out.", "known_error": "It usually reads low, and it failed its check on films. For about 55 bulk oxide glasses at room temperature, it gave a median 0.8 of the measured value, and 0.65 to 1.1 for eight in ten. About a quarter of those were measured as diffusivities, which we multiplied by our own heat capacities. For 19 oxide and nitride films the median was 0.8 too, but that range was 0.5 to 1.6, and it predicted the changes between one laboratory's films no better than assuming none. In–Zn and In–Ga–Zn oxides read 0.45 to 0.75, and no oxide of Hf or Zr could be checked. Other temperatures are nearly unchecked, and the cold values can be much lower still, as Si₃N₄'s was at 100 K.", "at_300_k_w_per_m_k": 0.847, "along_x_y_and_z_at_300_k_w_per_m_k": [0.887, 0.866, 0.789], "by_temperature_w_per_m_k": {"100 K": 0.474, "150 K": 0.623, "200 K": 0.727, "250 K": 0.798, "300 K": 0.847, "400 K": 0.907, "500 K": 0.939, "600 K": 0.958}}, "dielectric_response": {"method": "Perturbation theory in r²SCAN+rVV10 by our DFT code, on a shifted 2×2×2 mesh, with the ions' part from the harmonic modes at Γ. One soft mode can dominate that part in a cell.", "known_error": "These weren't themselves checked against measurements. In 356 oxide cells both constants were a median 2% above those of a method in VASP, whose static constant erred by about 25% against measured oxides. That one was 1.6 to 1.8 times too high for five of nine films with much La or Zr, and only 0.4 to 0.6 of the four highest measured constants, those of Nb₂O₅, SrTa₂O₆, LaLuO₃ and a bismuth borate.", "electronic_dielectric_constant": 4.21, "static_dielectric_constant": 13.7, "mean_born_charges_e": {"O": -2.06, "Sn": 3.94, "Zn": 2.21}}, "run_times": ["r²SCAN+rVV10 relaxation, perturbation theory with a field and Allen–Feldman sums in our DFT code (98 atoms): 655 s on 16 vCPUs (AMD EPYC)."]}